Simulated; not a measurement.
{"formula": "Zn3O(SO4)2", "space_group": "Cmcm", "property": "infrared spectrum", "method": {"name": "r²SCAN, from the harmonic vibrations at Γ and the Born charges", "program": "dft", "known_error": "In our tests of r²SCAN on 200 measured infrared and Raman lines of 41 crystals, half of the frequencies were within 1.6% and nine in ten within 7%, soft ones worst, but no intensity was compared with a measurement."}, "notes": ["By symmetry, the optical modes are 12Ag + 12B1g + 7B2g + 8B3g, seen in Raman spectra alone; 9B1u + 13B2u + 12B3u, seen in infrared spectra alone; and 8Au, seen in neither.", "Only a few kinds of bond are examined in naming a mode's motion, so it may also stretch others.", "The lines are at their harmonic, transverse frequencies, and a negative one is imaginary. Stability away from Γ wasn't calculated. Intensities are areas, averaged over directions and for a mole of the formula as it's written. A relative one has the largest as 100, and is null where symmetry forbids the line. Brackets give the direction of the field that is absorbed. Only the main shares of the kinetic energy are given.", "The remaining notes are on the crystal's structure and ground state.", "The gap in r²SCAN is typically 20 to 30% too narrow, by our tests."], "caution": "Some of these results are doubtful; see the notes after them.", "structure": {"cell": {"a": 14.119, "b": 7.375, "c": 6.653}, "sites": [["Zn", "4a", 0, 0, 0], ["Zn", "8g", 0.121, 0.2591, 0.25], ["S", "8g", 0.1463, 0.6956, 0.25], ["O", "4c", 0, 0.1257, 0.25], ["O", "8g", 0.0996, 0.5176, 0.25], ["O", "8g", 0.2492, 0.6677, 0.25], ["O", "16h", 0.1158, 0.2001, 0.5702]], "relaxed_in": "r²SCAN", "starting_structure": "a calculated one from the Materials Cloud three-dimensional crystals database, as copied in the data set Massive Atomic Diversity"}, "values": {"infrared_active_lines": 34, "strongest_line_cm-1": null, "as_calculated_for_the_unstable_structure": {"strongest_line_cm-1": 1064, "its_intensity_km_per_mol": 2125, "total_intensity_km_per_mol": 8819, "highest_polar_longitudinal_frequency_cm-1": 1290, "lines": [{"frequency_cm-1": -39, "symmetry": "B2g", "relative_intensity": null, "raman_active": true, "kinetic_energy": "O 99%", "motion": "turns SO₄ groups"}, {"frequency_cm-1": -21, "symmetry": "B1g", "relative_intensity": null, "raman_active": true, "kinetic_energy": "O 62%, Zn 37%", "motion": "turns SO₄ groups"}, {"frequency_cm-1": 38, "symmetry": "B1u (∥ c)", "relative_intensity": 0, "raman_active": false, "kinetic_energy": "Zn 96%"}, {"frequency_cm-1": 50, "symmetry": "Au", "relative_intensity": null, "raman_active": false, "kinetic_energy": "Zn 92%"}, {"frequency_cm-1": 62, "symmetry": "B3g", "relative_intensity": null, "raman_active": true, "kinetic_energy": "O 97%", "motion": "turns SO₄ groups"}, {"frequency_cm-1": 66, "symmetry": "B3u (∥ a)", "relative_intensity": 0, "raman_active": false, "kinetic_energy": "O 61%, Zn 39%", "motion": "turns SO₄ groups"}, {"frequency_cm-1": 86, "symmetry": "Au", "relative_intensity": null, "raman_active": false, "kinetic_energy": "O 92%", "motion": "turns SO₄ groups"}, {"frequency_cm-1": 94, "symmetry": "B2g", "relative_intensity": null, "raman_active": true, "kinetic_energy": "Zn 89%"}, {"frequency_cm-1": 97, "symmetry": "B1u (∥ c)", "relative_intensity": 5, "raman_active": false, "kinetic_energy": "O 78%, Zn 19%", "motion": "turns SO₄ groups"}, {"frequency_cm-1": 98, "symmetry": "B2u (∥ b)", "relative_intensity": 0, "raman_active": false, "kinetic_energy": "Zn 56%, O 30%"}, {"frequency_cm-1": 100, "symmetry": "B3g", "relative_intensity": null, "raman_active": true, "kinetic_energy": "Zn 87%"}, {"frequency_cm-1": 103, "symmetry": "Ag", "relative_intensity": null, "raman_active": true, "kinetic_energy": "O 47%, Zn 34%, S 19%", "motion": "shifts SO₄ groups"}, {"frequency_cm-1": 105, "symmetry": "B1g", "relative_intensity": null, "raman_active": true, "kinetic_energy": "O 41%, Zn 40%, S 19%", "motion": "shifts SO₄ groups"}, {"frequency_cm-1": 121, "symmetry": "B2g", "relative_intensity": null, "raman_active": true, "kinetic_energy": "O 85%"}, {"frequency_cm-1": 123, "symmetry": "Au", "relative_intensity": null, "raman_active": false, "kinetic_energy": "Zn 66%, O 22%"}, {"frequency_cm-1": 126, "symmetry": "B3g", "relative_intensity": null, "raman_active": true, "kinetic_energy": "O 87%", "motion": "turns SO₄ groups"}, {"frequency_cm-1": 133, "symmetry": "B2u (∥ b)", "relative_intensity": 5, "raman_active": false, "kinetic_energy": "Zn 51%, O 39%", "motion": "stretches Zn–O"}, {"frequency_cm-1": 138, "symmetry": "B3u (∥ a)", "relative_intensity": 10, "raman_active": false, "kinetic_energy": "Zn 54%, O 38%", "motion": "stretches Zn–O"}, {"frequency_cm-1": 141, "symmetry": "B1u (∥ c)", "relative_intensity": 19, "raman_active": false, "kinetic_energy": "O 56%, Zn 41%"}, {"frequency_cm-1": 144, "symmetry": "B1g", "relative_intensity": null, "raman_active": true, "kinetic_energy": "O 59%, S 22%, Zn 19%", "motion": "shifts SO₄ groups"}, {"frequency_cm-1": 155, "symmetry": "Ag", "relative_intensity": null, "raman_active": true, "kinetic_energy": "O 62%, Zn 32%"}, {"frequency_cm-1": 155, "symmetry": "Au", "relative_intensity": null, "raman_active": false, "kinetic_energy": "O 61%, Zn 33%"}, {"frequency_cm-1": 164, "symmetry": "B2u (∥ b)", "relative_intensity": 0, "raman_active": false, "kinetic_energy": "Zn 51%, O 47%"}, {"frequency_cm-1": 164, "symmetry": "B3u (∥ a)", "relative_intensity": 0, "raman_active": false, "kinetic_energy": "Zn 66%, O 20%"}, {"frequency_cm-1": 195, "symmetry": "B1u (∥ c)", "relative_intensity": 0, "raman_active": false, "kinetic_energy": "Zn 73%, O 25%"}, {"frequency_cm-1": 199, "symmetry": "B1g", "relative_intensity": null, "raman_active": true, "kinetic_energy": "O 44%, Zn 42%"}, {"frequency_cm-1": 205, "symmetry": "Ag", "relative_intensity": null, "raman_active": true, "kinetic_energy": "Zn 55%, O 28%, S 17%"}, {"frequency_cm-1": 214, "symmetry": "B3u (∥ a)", "relative_intensity": 4, "raman_active": false, "kinetic_energy": "Zn 42%, O 42%, S 16%"}, {"frequency_cm-1": 225, "symmetry": "B2g", "relative_intensity": null, "raman_active": true, "kinetic_energy": "O 82%", "motion": "turns SO₄ groups"}, {"frequency_cm-1": 233, "symmetry": "B3g", "relative_intensity": null, "raman_active": true, "kinetic_energy": "O 77%, S 16%", "motion": "stretches Zn–O"}, {"frequency_cm-1": 235, "symmetry": "Au", "relative_intensity": null, "raman_active": false, "kinetic_energy": "O 91%", "motion": "turns SO₄ groups"}, {"frequency_cm-1": 245, "symmetry": "B2u (∥ b)", "relative_intensity": 8, "raman_active": false, "kinetic_energy": "Zn 58%, O 33%"}, {"frequency_cm-1": 245, "symmetry": "Ag", "relative_intensity": null, "raman_active": true, "kinetic_energy": "Zn 46%, O 43%"}, {"frequency_cm-1": 246, "symmetry": "B1u (∥ c)", "relative_intensity": 3, "raman_active": false, "kinetic_energy": "O 90%", "motion": "turns SO₄ groups"}, {"frequency_cm-1": 262, "symmetry": "B2u (∥ b)", "relative_intensity": 2, "raman_active": false, "kinetic_energy": "O 61%, Zn 26%"}, {"frequency_cm-1": 278, "symmetry": "B1g", "relative_intensity": null, "raman_active": true, "kinetic_energy": "Zn 52%, O 42%"}, {"frequency_cm-1": 280, "symmetry": "B3u (∥ a)", "relative_intensity": 4, "raman_active": false, "kinetic_energy": "O 52%, Zn 41%"}, {"frequency_cm-1": 291, "symmetry": "Ag", "relative_intensity": null, "raman_active": true, "kinetic_energy": "O 66%, Zn 24%"}, {"frequency_cm-1": 318, "symmetry": "B2u (∥ b)", "relative_intensity": 3, "raman_active": false, "kinetic_energy": "Zn 79%, O 19%"}, {"frequency_cm-1": 393, "symmetry": "B1u (∥ c)", "relative_intensity": 0, "raman_active": false, "kinetic_energy": "O 100%", "motion": "bends SO₄ groups"}, {"frequency_cm-1": 395, "symmetry": "Au", "relative_intensity": null, "raman_active": false, "kinetic_energy": "O 100%", "motion": "bends SO₄ groups"}, {"frequency_cm-1": 405, "symmetry": "B2g", "relative_intensity": null, "raman_active": true, "kinetic_energy": "O 99%", "motion": "bends SO₄ groups"}, {"frequency_cm-1": 419, "symmetry": "B3g", "relative_intensity": null, "raman_active": true, "kinetic_energy": "O 99%", "motion": "bends SO₄ groups"}, {"frequency_cm-1": 445, "symmetry": "Ag", "relative_intensity": null, "raman_active": true, "kinetic_energy": "O 96%", "motion": "stretches Zn–O"}, {"frequency_cm-1": 474, "symmetry": "B3u (∥ a)", "relative_intensity": 2, "raman_active": false, "kinetic_energy": "O 99%", "motion": "bends SO₄ groups"}, {"frequency_cm-1": 480, "symmetry": "B2u (∥ b)", "relative_intensity": 0, "raman_active": false, "kinetic_energy": "O 96%", "motion": "bends SO₄ groups"}, {"frequency_cm-1": 482, "symmetry": "B1g", "relative_intensity": null, "raman_active": true, "kinetic_energy": "O 98%", "motion": "bends SO₄ groups"}, {"frequency_cm-1": 495, "symmetry": "Ag", "relative_intensity": null, "raman_active": true, "kinetic_energy": "O 95%", "motion": "bends SO₄ groups"}, {"frequency_cm-1": 506, "symmetry": "B1g", "relative_intensity": null, "raman_active": true, "kinetic_energy": "O 95%", "motion": "stretches Zn–O"}, {"frequency_cm-1": 510, "symmetry": "B2u (∥ b)", "relative_intensity": 13, "raman_active": false, "kinetic_energy": "O 77%, Zn 22%", "motion": "stretches Zn–O"}, {"frequency_cm-1": 517, "symmetry": "B3u (∥ a)", "relative_intensity": 19, "raman_active": false, "kinetic_energy": "O 93%", "motion": "stretches Zn–O"}, {"frequency_cm-1": 569, "symmetry": "B3g", "relative_intensity": null, "raman_active": true, "kinetic_energy": "O 98%", "motion": "stretches Zn–O"}, {"frequency_cm-1": 579, "symmetry": "B1u (∥ c)", "relative_intensity": 2, "raman_active": false, "kinetic_energy": "O 74%, S 25%", "motion": "bends SO₄ groups"}, {"frequency_cm-1": 586, "symmetry": "B2g", "relative_intensity": null, "raman_active": true, "kinetic_energy": "O 74%, S 25%", "motion": "bends SO₄ groups"}, {"frequency_cm-1": 587, "symmetry": "Au", "relative_intensity": null, "raman_active": false, "kinetic_energy": "O 73%, S 26%", "motion": "bends SO₄ groups"}, {"frequency_cm-1": 605, "symmetry": "B3u (∥ a)", "relative_intensity": 3, "raman_active": false, "kinetic_energy": "O 70%, S 28%", "motion": "bends SO₄ groups"}, {"frequency_cm-1": 606, "symmetry": "B1g", "relative_intensity": null, "raman_active": true, "kinetic_energy": "O 69%, S 30%", "motion": "bends SO₄ groups"}, {"frequency_cm-1": 610, "symmetry": "B3g", "relative_intensity": null, "raman_active": true, "kinetic_energy": "O 77%, S 23%", "motion": "bends SO₄ groups"}, {"frequency_cm-1": 613, "symmetry": "B2u (∥ b)", "relative_intensity": 3, "raman_active": false, "kinetic_energy": "O 70%, S 28%", "motion": "bends SO₄ groups"}, {"frequency_cm-1": 621, "symmetry": "Ag", "relative_intensity": null, "raman_active": true, "kinetic_energy": "O 73%, S 24%", "motion": "bends SO₄ groups"}, {"frequency_cm-1": 638, "symmetry": "B1g", "relative_intensity": null, "raman_active": true, "kinetic_energy": "O 74%, S 25%", "motion": "bends SO₄ groups"}, {"frequency_cm-1": 646, "symmetry": "B3u (∥ a)", "relative_intensity": 2, "raman_active": false, "kinetic_energy": "O 74%, S 25%", "motion": "bends SO₄ groups"}, {"frequency_cm-1": 651, "symmetry": "B2u (∥ b)", "relative_intensity": 3, "raman_active": false, "kinetic_energy": "O 73%, S 25%", "motion": "bends SO₄ groups"}, {"frequency_cm-1": 652, "symmetry": "B1u (∥ c)", "relative_intensity": 19, "raman_active": false, "kinetic_energy": "O 82%, Zn 15%", "motion": "stretches Zn–O"}, {"frequency_cm-1": 653, "symmetry": "Ag", "relative_intensity": null, "raman_active": true, "kinetic_energy": "O 77%, S 22%", "motion": "bends SO₄ groups"}, {"frequency_cm-1": 1015, "symmetry": "B1g", "relative_intensity": null, "raman_active": true, "kinetic_energy": "O 91%", "motion": "stretches S–O"}, {"frequency_cm-1": 1016, "symmetry": "B2u (∥ b)", "relative_intensity": 4, "raman_active": false, "kinetic_energy": "O 96%", "motion": "stretches S–O symmetrically"}, {"frequency_cm-1": 1018, "symmetry": "B3u (∥ a)", "relative_intensity": 0, "raman_active": false, "kinetic_energy": "O 95%", "motion": "stretches S–O"}, {"frequency_cm-1": 1029, "symmetry": "Ag", "relative_intensity": null, "raman_active": true, "kinetic_energy": "O 95%", "motion": "stretches S–O"}, {"frequency_cm-1": 1050, "symmetry": "B2g", "relative_intensity": null, "raman_active": true, "kinetic_energy": "O 56%, S 44%", "motion": "stretches S–O antisymmetrically"}, {"frequency_cm-1": 1064, "symmetry": "B1u (∥ c)", "relative_intensity": 100, "raman_active": false, "kinetic_energy": "O 55%, S 44%", "motion": "stretches S–O antisymmetrically"}, {"frequency_cm-1": 1070, "symmetry": "Au", "relative_intensity": null, "raman_active": false, "kinetic_energy": "O 56%, S 44%", "motion": "stretches S–O antisymmetrically"}, {"frequency_cm-1": 1097, "symmetry": "B3g", "relative_intensity": null, "raman_active": true, "kinetic_energy": "O 56%, S 43%", "motion": "stretches S–O antisymmetrically"}, {"frequency_cm-1": 1126, "symmetry": "B1g", "relative_intensity": null, "raman_active": true, "kinetic_energy": "O 65%, S 35%", "motion": "stretches S–O antisymmetrically"}, {"frequency_cm-1": 1139, "symmetry": "B3u (∥ a)", "relative_intensity": 0, "raman_active": false, "kinetic_energy": "O 61%, S 39%", "motion": "stretches S–O antisymmetrically"}, {"frequency_cm-1": 1147, "symmetry": "Ag", "relative_intensity": null, "raman_active": true, "kinetic_energy": "O 61%, S 39%", "motion": "stretches S–O antisymmetrically"}, {"frequency_cm-1": 1155, "symmetry": "B2u (∥ b)", "relative_intensity": 47, "raman_active": false, "kinetic_energy": "O 60%, S 40%", "motion": "stretches S–O antisymmetrically"}, {"frequency_cm-1": 1179, "symmetry": "Ag", "relative_intensity": null, "raman_active": true, "kinetic_energy": "O 58%, S 42%", "motion": "stretches S–O antisymmetrically"}, {"frequency_cm-1": 1184, "symmetry": "B1g", "relative_intensity": null, "raman_active": true, "kinetic_energy": "O 61%, S 39%", "motion": "stretches S–O antisymmetrically"}, {"frequency_cm-1": 1197, "symmetry": "B2u (∥ b)", "relative_intensity": 44, "raman_active": false, "kinetic_energy": "O 62%, S 38%", "motion": "stretches S–O antisymmetrically"}, {"frequency_cm-1": 1204, "symmetry": "B3u (∥ a)", "relative_intensity": 89, "raman_active": false, "kinetic_energy": "O 61%, S 39%", "motion": "stretches S–O antisymmetrically"}]}}, "ground_state": {"method": "r²SCAN", "program": "dft", "energy_above_hull_meV_per_atom": 7, "magnetic_order": "none"}, "notes_on_the_results": {"notes": ["The second strongest line, at 1204 cm⁻¹, is 89% as strong as the strongest, so a small error could make them change places. No line or strength counts as a value, since the structure is unstable.", "The Born charges, as means over directions and each element's atoms, are 2.36 for Zn, 3.77 for S and −1.63 for O. A line's dipole needn't follow from the mean Born charges, since their principal values run from −2.86 to −0.88 for O.", "An imaginary frequency means that in r²SCAN the crystal would distort along that vibration. Moving the atoms along the vibration at 39i cm⁻¹ would lower the space group to C2/c."]}, "run_times": {"this_property": ["r²SCAN DFPT Γ-point phonons, permittivity and Born charges with their ground state (28 atoms, 36 k-points, further k-points of its own for the field's response): 87 s on 16 vCPUs (AMD EPYC)."]}}